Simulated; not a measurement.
{"formula": "Bi2(SO4)3", "space_group": "C2/c", "property": "refractive index and optical absorption", "method": {"name": "r²SCAN with spin–orbit coupling, by independent particles, with the shift that would give HSE06's gap without the coupling, and without excitons, local fields or phonons", "program": "dft", "known_error": "In our tests it missed 15 measured gaps of compounds of Tl, Pb or Bi by 0.4 eV on average, mostly too low, and eight refractive indices were 4% too high."}, "notes": ["Each transition is smeared by 0.1 eV, which limits how well an onset is placed.", "The remaining notes are on the crystal's structure and ground state.", "A crystal with this formula and space group has been made, but this one began from another, predicted structure, and needn't have the same arrangement of atoms.", "With spin–orbit coupling a gap in r²SCAN is usually too narrow, so it needn't be nearer the real one than the gap without."], "caution": "The crystal's structure or ground state is in some doubt; see the notes after the results.", "values": {"refractive_index_at_long_wavelengths": 1.79, "electronic_permittivity": 3.2, "refractive_index_at_589_nm": 1.83, "refractive_index_at_589_nm_by_polarisation": {"at 21° from c": 1.82, "along b": 1.82, "at 14° from a": 1.84}, "birefringence_at_long_wavelengths": 0.024, "birefringence_at_589_nm": 0.027, "abbe_number": 30, "onset_of_direct_absorption_at_1_per_μm_eV": 4.74, "onset_above_band_gap_eV": 0.11, "onset_of_direct_absorption_at_10_per_μm_eV": 4.91, "direct_absorption_at_589_nm_per_μm": 0, "efficiency_of_an_ideal_solar_cell_0.5_μm_thick_by_direct_absorption_percent": 0.0}, "structure": {"cell": {"a": 15.853, "b": 9.142, "c": 8.698, "beta": 125.31}, "sites": [["Bi", "8f", 0.1162, 0.2584, 0.0415], ["S", "4e", 0, 0.4146, 0.25], ["S", "8f", 0.1555, 0.1113, 0.7481], ["O", "8f", 0.0692, 0.2155, 0.6932], ["O", "8f", 0.0711, 0.319, 0.2367], ["O", "8f", 0.0615, 0.4956, 0.9214], ["O", "8f", 0.1108, 0.0291, 0.1541], ["O", "8f", 0.2213, 0.1726, 0.6934], ["O", "8f", 0.2182, 0.0982, 0.9557]], "relaxed_in": "r²SCAN", "starting_structure": "a calculated one from the Materials Project"}, "ground_state": {"method": "r²SCAN", "program": "dft", "energy_above_hull_meV_per_atom": 24, "magnetic_order": "none"}, "notes_on_the_results": {"notes": ["Every transition is moved up by 0.92 eV, which without the coupling would make the least direct gap 5.84 eV, as in HSE06. The coupling narrows r²SCAN's least direct gap by 1.10 eV, to 3.83 eV, which the shift makes 4.74 eV. It narrows r²SCAN's band gap by 1.10 eV, and the same change turns the 5.74 eV in HSE06 into 4.63 eV.", "All polarisations reach 1 per μm together, at 4.74 eV.", "Up to 12 eV, the mean ε₂, smoothed by 0.1 eV, has peaks of 2.9 at 5.4 eV, 3.7 at 7.6 eV, 2.3 at 9.4 eV and 2.8 at 11.5 eV.", "Without the coupling, by the same functional and shift, absorption would reach 1 per μm at 5.84 eV, which is 0.10 eV above its band gap of 5.74 eV; the spread between polarisations would be 0.17 eV; the index at 589 nm would be 1.78; the Abbe number would be 40.1; a film's efficiency would be 0.0%.", "The remaining notes are on the crystal's structure and ground state.", "The crystal's relaxation moved far from the starting structure.", "The crystal lies 24 meV per atom above another structure of this formula, one from the Materials Project in space group C2/c too but with its atoms arranged differently.", "Without spin–orbit coupling, a wide gap in r²SCAN of an oxide of Bi is typically within about 10% of the measured edge of absorption."]}, "run_times": {"this_property": ["r²SCAN single point (34 atoms, 24 k-points): 21 s on 4 vCPUs (Intel Xeon).", "HSE06 single point with band energies (34 atoms, 12 k-points, bands at 3 k-points): 42 s on 16 vCPUs (Intel Xeon).", "r²SCAN+SOC single point with band energies (34 atoms, 24 k-points, with a search for the band edges over many further k-points): 38 s on 16 vCPUs (Intel Xeon).", "r²SCAN+SOC single point with independent-particle optics (34 atoms, 48 k-points, 384-point k-mesh for the optics, 454 bands): 17 min on 16 vCPUs (Intel Xeon).", "r²SCAN single point with independent-particle optics, 2 runs (34 atoms, 227 bands): 60 s (48 k-points, 384-point k-mesh for the optics) and 70 s (36 k-points, k·p interpolation between the k-points) on 16 vCPUs.", "Together these used 5.6 vCPU-hours."]}}